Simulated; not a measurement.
{"formula": "TaW3", "space_group": "Fm-3m", "property": "plasma frequency and Fermi velocity", "method": {"name": "r²SCAN", "program": "The DFT code and BoltzTraP2 26.3.1", "known_error": "In our tests on 28 metals, its plasma frequencies missed the measured ones by 13% in the median and were mostly too high, most of all in the magnets Fe and FeSn, at 1.7 and 2.6 times the measured."}, "notes": ["BoltzTraP2 interpolated the bands from 120 irreducible k-points. The sums over the Fermi surface are at 300 K, without spin–orbit coupling. The plasma frequency is Drude's, unscreened. All electrons are taken to have one mean free path λ, which isn't calculated. Correlations that make electrons heavier are left out."], "values": {"plasma_frequency_eV": 6.94, "rms_fermi_velocity_1e5_m_per_s": 8.44, "resistivity_times_mean_free_path_1e-16_ohm_m2": 9.8}, "structure": {"cell": {"a": 6.39}, "sites": [["Ta", "4a", 0, 0, 0], ["W", "4b", 0.5, 0.5, 0.5], ["W", "8c", 0.25, 0.25, 0.25]], "relaxed_in": "r²SCAN", "starting_structure": "a calculated one from the Open Quantum Materials Database"}, "ground_state": {"method": "r²SCAN", "program": "dft", "energy_above_hull_meV_per_atom": 6, "magnetic_order": "none"}, "notes_on_the_results": {"notes": ["On their own k-mesh, these sums have 0.42 states per eV and atom at the Fermi level."]}, "run_times": {"this_property": ["r²SCAN single point with band energies, 3 runs (4 atoms, 9×9×9 k-mesh): from 6 s (bands at 47 k-points) to 12 s (bands at 320 k-points) on 4 vCPUs (AMD EPYC), summing to 24 s.", "BoltzTraP2, band interpolation and Boltzmann transport, 2 runs (4 atoms): 8 s (4 bands, 47 irreducible k-points) and 9 s (5 bands, 120 irreducible k-points) on 4 vCPUs (AMD EPYC).", "Together these used 2.7 vCPU-minutes."]}}